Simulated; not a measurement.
{"formula": "C20H30N2O6P2", "space_group": "P-1", "property": "band gap", "method": {"name": "HSE06, without phonons or spin–orbit coupling, but for the values that name the coupling", "program": "dft", "known_error": "In our tests on crystals of molecules or rare-gas atoms, HSE06's gap was 2 to 4.6 eV narrower than our G₀W₀'s and 3.8 narrower than one measured band gap, though 0.3 above one edge of absorption."}, "notes": ["Coordinates of k are in the reciprocal axes of the conventional cell."], "values": {"band_gap_eV": 4.41, "gap_type": "indirect", "valence_top_at": "zone-boundary point k = (0.5, −0.5, 0)", "conduction_bottom_at": "zone-boundary point k = (0, 0.5, −0.5)", "least_direct_gap_eV": 4.46, "least_direct_gap_at": "zone-boundary point k = (0.5, −0.5, 0)", "band_gap_with_spin_orbit_eV": 4.41}, "structure": {"cell": {"a": 7.244, "b": 8.343, "c": 9.474, "alpha": 95.02, "beta": 96.85, "gamma": 106.81}, "sites": [["C", "2i", 0.0016, 0.195, 0.2286], ["C", "2i", 0.0834, 0.8711, 0.3791], ["C", "2i", 0.0916, 0.7682, 0.2583], ["C", "2i", 0.1552, 0.9184, 0.8861], ["C", "2i", 0.2724, 0.7547, 0.2327], ["C", "2i", 0.2679, 0.5227, 0.5884], ["C", "2i", 0.2891, 0.6417, 0.1065], ["C", "2i", 0.3885, 0.5722, 0.7349], ["C", "2i", 0.4142, 0.9495, 0.4476], ["C", "2i", 0.4362, 0.8482, 0.3293], ["H", "2i", 0.0497, 0.7955, 0.6682], ["H", "2i", 0.0401, 0.2979, 0.8158], ["H", "2i", 0.0555, 0.1153, 0.598], ["H", "2i", 0.1289, 0.1496, 0.2431], ["H", "2i", 0.1057, 0.9151, 0.9905], ["H", "2i", 0.1193, 0.5238, 0.5971], ["H", "2i", 0.1759, 0.6322, 0.016], ["H", "2i", 0.19, 0.0488, 0.8633], ["H", "2i", 0.2889, 0.8822, 0.893], ["H", "2i", 0.2629, 0.3961, 0.5439], ["H", "2i", 0.3286, 0.4877, 0.8112], ["H", "2i", 0.3277, 0.6099, 0.5143], ["H", "2i", 0.4014, 0.7014, 0.7782], ["H", "2i", 0.4311, 0.6866, 0.07], ["H", "2i", 0.4194, 0.1565, 0.6853], ["P", "2i", 0.2684, 0.4282, 0.1383], ["O", "2i", 0.0636, 0.3678, 0.1921], ["O", "2i", 0.2931, 0.3241, 0.0116], ["O", "2i", 0.4158, 0.4353, 0.278], ["N", "2i", 0.2396, 0.9601, 0.4727]], "relaxed_in": "r²SCAN+rVV10", "starting_structure": "a measured one from the Crystallography Open Database"}, "ground_state": {"method": "r²SCAN+rVV10", "program": "dft", "energy_above_hull_meV_per_atom": 168, "band_gap_eV": 3.62, "magnetic_order": "none"}, "notes_on_the_results": {"notes": ["Spin–orbit coupling doesn't change the gap in r²SCAN on this structure, and so is taken not to change HSE06's.", "The remaining notes are on the crystal's structure and ground state.", "Its volume ends 5% smaller than in the measured structure from which it began. The calculation leaves out thermal and zero-point expansion."]}, "run_times": {"this_property": ["HSE06 single point with band energies (60 atoms, 12 k-points, bands at 7 k-points): 19 s on 16 vCPUs (AMD EPYC).", "r²SCAN single point, 2 runs (60 atoms): 6 s (24 k-points) and 19 s (75 k-points) on 16 vCPUs (AMD EPYC).", "r²SCAN single point with band energies, 2 runs (60 atoms, 24 k-points): 12 s (bands at 25 k-points) and 29 s (bands at 107 k-points) on 16 vCPUs (AMD EPYC).", "r²SCAN+SOC single point with band energies (60 atoms, 24 k-points, with a search for the band edges over many further k-points): 28 s on 16 vCPUs (AMD EPYC).", "Together these used 30 vCPU-minutes.", "Of these, the runs added for a study of the band edges with spin–orbit coupling (methods run: r²SCAN, r²SCAN+SOC) used 25 vCPU-minutes.", "A calculation may also rest on runs that weren't added for it."]}}